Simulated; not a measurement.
{"material": "LaPb₃ on O-terminated diamond(111)", "family": "contacts to diamond", "design": {"semiconductor": "diamond", "face": "(111)", "contact": "LaPb3", "termination": "O"}, "name": "LaPb₃ on O-terminated diamond(111)", "semiconductor": "diamond", "semiconductor_face": "(111)", "contact": "LaPb3", "contact_structure": "relaxed from COD 1538830", "contact_space_group": "Pm-3m", "spin": "none, so any magnetic order is left out", "terminating_element": "O", "segregated_element": null, "method": "Periodic cells of alternating semiconductor and contact, each with two interfaces and its own orientation of the contact, which takes the strain. The learned potential PET-MAD chose each cell's endings and arrangement. Our DFT code then relaxed all but the semiconductor's middle in r²SCAN (PAW, 480 eV). A barrier joins r²SCAN's Fermi level to the bulk's HSE06 band edges through the electrostatic potential in that middle, with spin–orbit coupling in the valence edge. It and the interface energy are means of the cell's two interfaces. The interface energy is against the bulk semiconductor and the strained contact, whose strain energy is the learned potential's, at the chemical potentials given, which are in the middle of any range that is left free, and against the pure element for any added atoms. That with no reservoir has each cell at the potentials that favour it least, of those that the two crystals allow. A relaxation has settled once its forces are under 0.12 eV/Å and the next step promises under 0.03 eV, or once they are under 0.35 eV/Å and two steps have gained under 0.03 eV.", "check_against_measurements": {"summary": "This method failed its comparison with measurements on such contacts. Against published hole barriers of 38 contacts on bare or terminated diamond, it was 0.62 eV off (root mean square), and 0.31 eV too high on average. The difference between two contacts or terminations was 0.66 eV off, which ties with the 0.67 eV of predicting none. Compounds and interface energies are unchecked. That comparison came before terminated faces were made to keep their order, and a rerun of most of those cases was no better. The calculated gap is 5.30 eV, against a measured 5.47 (as quoted by Baumann and Nemanich, Journal of Applied Physics 83, 2072, 1998). So these values are this method's, and aren't known to be a real contact's.", "properties": {}}, "notes": ["the interface energy includes the added atoms' binding, against their own gas or crystal, so it can be negative", "every interface is clean and at 0 K; the search lets the outer 3 to 4 Å of each crystal mix, which for a reactive metal can take up most or all of the contact, as that may be only 11 Å thick", "the search is short and can miss the lowest arrangement, and the barriers have no image lowering or band bending", "the k-mesh is shifted to leave out the zone's centre, so states at a band's very edge aren't sampled; a negative barrier means that the Fermi level lies in the band, and its size is rough", "VASP supplied the band edges' small steps from the k-mesh to the true extrema, and the spin–orbit shift", "each face has one terminating atom for each of its outer atoms, and the search favoured arrangements that keep that layer on it under the contact"], "electron_barrier_eV": 4.16, "hole_barrier_eV": 1.13, "hse06_band_gap_eV": 5.3, "interface_energy_J_per_m2": -2.63, "interface_energy_with_no_reservoir_J_per_m2": -2.51, "values_are": "means over the cells", "cells_without_a_result": 0, "barrier_standard_error_eV": 0.37, "barrier_standard_error_is": "from the 0.52 eV by which such a contact's cells usually scatter", "chemical_potentials_against_the_elements_eV": {"C": 0.0, "La": -1.1, "Pb": -0.37}, "cells": [{"contact_face": "(111)", "contact_strains_percent": [-4.8, -4.8], "area_angstrom2": 38.4, "formula": "C154La5O14Pb13", "electron_barrier_eV": 4.18, "hole_barrier_eV": 1.12, "interface_energy_J_per_m2": -2.78, "k_mesh": [6, 6, 1], "largest_force_eV_per_angstrom": 0.261, "relaxation_settled": true, "thickest_mixed_layer_angstrom": 0.0, "contact_atoms": 18, "contact_atoms_over_3.6_angstrom_from_the_semiconductors": 12, "structure_from_the_learned_potential": {"lattice_angstrom": [[-1.259, 6.541, 0.0], [-5.035, -4.361, 0.0], [1.784, 0.982, 39.302]], "species": ["Pb", "Pb", "La", "Pb", "La", "Pb", "Pb", "O", "O", "O", "O", "O", "O", "O", "C", "C", "C", "C", "C", "C", "C", "C", "C", "C", "C", "C", "C", "C", "C", "C", "C", "C", "C", "C", "C", "C", "C", "C", "C", "C", "C", "C", "C", "C", "C", "C", "C", "C", "C", "C", "C", "C", "C", "C", "C", "C", "C", "C", "C", "C", "C", "C", "C", "C", "C", "C", "C", "C", "C", "C", "C", "C", "C", "C", "C", "C", "C", "C", "C", "C", "C", "C", "C", "C", "C", "C", "C", "C", "C", "C", "C", "C", "C", "C", "C", "C", "C", "C", "C", "C", "C", "C", "C", "C", "C", "C", "C", "C", "C", "C", "C", "C", "C", "C", "C", "C", "C", "C", "C", "C", "C", "C", "C", "C", "C", "C", "C", "C", "C", "C", "C", "C", "C", "C", "C", "C", "C", "C", "C", "C", "C", "C", "C", "C", "C", "C", "C", "C", "C", "C", "C", "C", "C", "C", "C", "C", "C", "C", "C", "C", "C", "C", "C", "C", "C", "C", "C", "C", "O", "O", "O", "O", "O", "O", "O", "Pb", "Pb", "La", "Pb", "Pb", "La", "Pb", "La", "Pb", "Pb", "Pb"], "cartesian_positions_angstrom": [[-2.372, 0.486, -16.805], [-5.55, 1.578, -16.658], [-4.883, -1.686, -16.863], [-3.008, 3.706, -16.371], [-3.75, 1.322, -13.466], [-1.193, -0.946, -13.351], [-5.036, -1.847, -13.336], [-6.205, 2.253, -11.968], [-5.032, 0.031, -12.02], [-2.576, 0.016, -11.947], [-3.626, -2.215, -11.907], [-1.413, 2.105, -11.924], [-2.477, 4.188, -11.886], [-3.803, 2.252, -11.764], [-5.024, -4.354, -10.575], [-5.034, -0.001, -10.594], [-2.519, -0.003, -10.548], [-3.761, -2.186, -10.551], [-1.279, 2.164, -10.553], [-2.507, 4.342, -10.538], [-3.78, 2.2, -10.432], [-1.249, 5.088, -10.046], [-5.039, -1.458, -10.058], [-1.256, 0.72, -10.03], [-2.514, -1.456, -10.014], [-3.778, 0.72, -10.008], [-5.044, 2.91, -9.976], [-2.511, 2.903, -9.961], [-1.249, 5.086, -8.49], [-1.256, 0.72, -8.483], [-5.037, -1.455, -8.497], [-2.516, -1.458, -8.477], [-5.045, 2.909, -8.46], [-3.778, 0.711, -8.471], [-2.509, 2.905, -8.453], [-1.254, -0.732, -7.966], [-3.779, -0.734, -7.96], [-1.252, 3.633, -7.958], [-2.516, 1.444, -7.958], [-5.037, -2.906, -7.96], [-5.034, 1.448, -7.956], [-3.775, 3.63, -7.948], [-2.516, 1.448, -6.421], [-3.778, -0.734, -6.42], [-1.255, 3.633, -6.42], [-5.037, -2.905, -6.422], [-3.775, 3.631, -6.416], [-1.256, -0.729, -6.424], [-5.035, 1.448, -6.416], [-2.517, -0.005, -5.908], [-3.775, 2.175, -5.903], [-3.775, -2.185, -5.904], [-5.034, -0.007, -5.9], [-5.036, -4.361, -5.908], [-1.256, 2.178, -5.904], [-2.516, 4.36, -5.907], [-3.774, 2.177, -4.364], [-5.034, -0.004, -4.362], [-2.518, -0.004, -4.367], [-3.776, -2.183, -4.368], [-5.035, -4.362, -4.365], [-1.259, 2.177, -4.364], [-2.516, 4.36, -4.366], [-5.033, -1.459, -3.85], [-1.257, 5.086, -3.852], [-3.776, 0.723, -3.85], [-5.033, 2.907, -3.852], [-1.261, 0.722, -3.851], [-2.515, 2.906, -3.849], [-2.519, -1.456, -3.853], [-5.036, -1.454, -2.313], [-1.259, 5.088, -2.313], [-3.777, 0.727, -2.313], [-5.036, 2.907, -2.313], [-1.259, 0.727, -2.313], [-2.518, 2.907, -2.313], [-2.518, -1.454, -2.313], [-3.777, -0.727, -1.799], [-5.036, 1.454, -1.799], [-2.518, 1.454, -1.799], [-3.777, 3.634, -1.799], [-5.036, -2.907, -1.799], [-1.259, 3.634, -1.799], [-1.259, -0.727, -1.799], [-3.777, -0.727, -0.257], [-5.036, 1.454, -0.257], [-2.518, 1.454, -0.257], [-3.777, 3.634, -0.257], [-5.036, -2.907, -0.257], [-1.259, 3.634, -0.257], [-1.259, -0.727, -0.257], [-2.518, 0.0, 0.257], [-3.777, 2.18, 0.257], [-1.259, 2.18, 0.257], [-2.518, 4.361, 0.257], [-3.777, -2.18, 0.257], [-5.036, 0.0, 0.257], [-1.259, 6.541, 0.257], [-2.518, 0.0, 1.799], [-3.777, 2.18, 1.799], [-1.259, 2.18, 1.799], [-2.518, 4.361, 1.799], [-3.777, -2.18, 1.799], [-5.036, 0.0, 1.799], [-1.259, 6.541, 1.799], [-1.259, 0.727, 2.313], [-2.518, 2.907, 2.313], [-5.036, -1.454, 2.313], [-1.259, 5.088, 2.313], [-2.518, -1.454, 2.313], [-3.777, 0.727, 2.313], [-5.036, 2.907, 2.313], [-1.258, 0.724, 3.853], [-2.519, 2.907, 3.849], [-5.038, -1.455, 3.85], [-1.258, 5.09, 3.853], [-2.516, -1.452, 3.852], [-3.778, 0.729, 3.851], [-5.036, 2.909, 3.85], [-1.259, 3.635, 4.363], [-3.778, -0.727, 4.365], [-2.517, 1.452, 4.364], [-5.036, -2.908, 4.368], [-1.255, -0.725, 4.368], [-5.036, 1.458, 4.366], [-3.777, 3.634, 4.364], [-1.26, 3.633, 5.901], [-3.779, -0.726, 5.904], [-5.034, -2.907, 5.909], [-2.517, 1.454, 5.904], [-5.034, 1.456, 5.904], [-1.256, -0.727, 5.91], [-3.776, 3.631, 5.902], [-5.039, 0.002, 6.414], [-3.773, -2.18, 6.419], [-2.518, -0.002, 6.417], [-1.264, 2.18, 6.419], [-2.516, 4.355, 6.419], [-3.777, 2.183, 6.422], [-5.031, -4.358, 6.425], [-5.039, 0.005, 7.947], [-3.774, -2.185, 7.956], [-2.516, -0.004, 7.954], [-3.774, 2.186, 7.961], [-1.265, 2.178, 7.958], [-2.514, 4.36, 7.961], [-0.001, 0.004, 7.966], [-3.772, 0.735, 8.458], [-5.045, -1.459, 8.452], [-1.258, 5.096, 8.478], [-2.509, -1.463, 8.475], [-1.261, 0.725, 8.482], [-5.033, 2.911, 8.489], [-2.521, 2.906, 8.497], [-5.047, -1.453, 9.962], [-3.776, 0.732, 9.97], [-1.259, 5.092, 10.01], [-2.512, -1.457, 10.013], [-1.259, 0.727, 10.03], [-5.036, 2.916, 10.045], [-2.522, 2.904, 10.068], [-3.798, -0.725, 10.422], [-5.021, 1.454, 10.535], [-1.251, 3.647, 10.544], [-1.252, -0.724, 10.554], [-5.043, -2.892, 10.552], [-2.519, 1.428, 10.566], [-3.782, 3.641, 10.606], [-3.851, -0.744, 11.754], [-4.869, 1.394, 11.885], [-1.147, 3.756, 11.896], [-5.084, -2.779, 11.924], [-1.261, -0.764, 11.957], [-2.52, 1.286, 11.959], [-3.833, 3.673, 12.046], [-2.236, 2.823, 13.331], [-5.993, 2.25, 13.35], [-2.959, -0.807, 13.458], [-4.369, 0.705, 16.556], [-3.732, -2.578, 16.672], [-1.849, 2.892, 16.912], [-1.228, -0.387, 16.763], [-5.545, 2.144, 19.67], [-3.012, 4.325, 19.753], [-4.913, -1.112, 19.626], [-2.411, 1.055, 19.632]]}, "structure_relaxed_in_r2scan": {"lattice_angstrom": [[-1.259, 6.541, 0.0], [-5.035, -4.361, 0.0], [1.902, 1.45, 39.363]], "species": ["Pb", "Pb", "La", "Pb", "La", "Pb", "Pb", "O", "O", "O", "O", "O", "O", "O", "C", "C", "C", "C", "C", "C", "C", "C", "C", "C", "C", "C", "C", "C", "C", "C", "C", "C", "C", "C", "C", "C", "C", "C", "C", "C", "C", "C", "C", "C", "C", "C", "C", "C", "C", "C", "C", "C", "C", "C", "C", "C", "C", "C", "C", "C", "C", "C", "C", "C", "C", "C", "C", "C", "C", "C", "C", "C", "C", "C", "C", "C", "C", "C", "C", "C", "C", "C", "C", "C", "C", "C", "C", "C", "C", "C", "C", "C", "C", "C", "C", "C", "C", "C", "C", "C", "C", "C", "C", "C", "C", "C", "C", "C", "C", "C", "C", "C", "C", "C", "C", "C", "C", "C", "C", "C", "C", "C", "C", "C", "C", "C", "C", "C", "C", "C", "C", "C", "C", "C", "C", "C", "C", "C", "C", "C", "C", "C", "C", "C", "C", "C", "C", "C", "C", "C", "C", "C", "C", "C", "C", "C", "C", "C", "C", "C", "C", "C", "C", "C", "C", "C", "C", "C", "O", "O", "O", "O", "O", "O", "O", "Pb", "Pb", "La", "Pb", "Pb", "La", "Pb", "La", "Pb", "Pb", "Pb"], "cartesian_positions_angstrom": [[-2.437, 0.196, -16.801], [-5.566, 1.262, -16.726], [-4.946, -1.98, -16.806], [-3.049, 3.496, -16.499], [-3.673, 1.275, -13.498], [-1.123, -0.953, -13.416], [-5.016, -1.862, -13.347], [-6.217, 2.248, -11.953], [-5.032, 0.007, -12.02], [-2.554, -0.008, -11.961], [-3.612, -2.193, -11.902], [-1.41, 2.117, -11.935], [-2.507, 4.207, -11.895], [-3.817, 2.243, -11.805], [-5.011, -4.368, -10.586], [-5.024, -0.018, -10.614], [-2.508, -0.02, -10.574], [-3.749, -2.202, -10.556], [-1.261, 2.154, -10.574], [-2.499, 4.33, -10.558], [-3.77, 2.176, -10.475], [-1.25, 5.085, -10.052], [-5.041, -1.454, -10.062], [-1.259, 0.721, -10.039], [-2.515, -1.454, -10.018], [-3.781, 0.714, -10.026], [-5.04, 2.906, -9.985], [-2.514, 2.904, -9.981], [-1.254, 5.081, -8.5], [-1.257, 0.722, -8.497], [-5.037, -1.456, -8.504], [-2.515, -1.454, -8.482], [-5.041, 2.906, -8.469], [-3.779, 0.714, -8.489], [-2.511, 2.906, -8.47], [-1.255, -0.725, -7.971], [-3.782, -0.729, -7.972], [-1.254, 3.631, -7.966], [-2.517, 1.449, -7.971], [-5.038, -2.907, -7.97], [-5.037, 1.448, -7.969], [-3.777, 3.634, -7.963], [-2.519, 1.447, -6.431], [-3.78, -0.728, -6.43], [-1.258, 3.632, -6.425], [-5.038, -2.906, -6.429], [-3.776, 3.635, -6.427], [-1.258, -0.729, -6.427], [-5.039, 1.451, -6.429], [-2.519, -0.004, -5.912], [-3.777, 2.178, -5.911], [-3.777, -2.179, -5.913], [-5.037, -0.002, -5.912], [-5.037, -4.361, -5.911], [-1.26, 2.177, -5.911], [-2.516, 4.36, -5.909], [-3.778, 2.18, -4.366], [-5.039, 0.001, -4.371], [-2.518, -0.003, -4.371], [-3.778, -2.18, -4.371], [-5.039, -4.36, -4.37], [-1.263, 2.18, -4.37], [-2.517, 4.361, -4.369], [-5.038, -1.454, -3.856], [-1.261, 5.089, -3.854], [-3.778, 0.723, -3.856], [-5.038, 2.907, -3.855], [-1.261, 0.726, -3.854], [-2.518, 2.908, -3.854], [-2.517, -1.455, -3.854], [-5.036, -1.454, -2.313], [-1.259, 5.088, -2.313], [-3.777, 0.727, -2.313], [-5.036, 2.907, -2.313], [-1.259, 0.727, -2.313], [-2.518, 2.907, -2.313], [-2.518, -1.454, -2.313], [-3.777, -0.727, -1.799], [-5.036, 1.454, -1.799], [-2.518, 1.454, -1.799], [-3.777, 3.634, -1.799], [-5.036, -2.907, -1.799], [-1.259, 3.634, -1.799], [-1.259, -0.727, -1.799], [-3.777, -0.727, -0.257], [-5.036, 1.454, -0.257], [-2.518, 1.454, -0.257], [-3.777, 3.634, -0.257], [-5.036, -2.907, -0.257], [-1.259, 3.634, -0.257], [-1.259, -0.727, -0.257], [-2.518, 0.0, 0.257], [-3.777, 2.18, 0.257], [-1.259, 2.18, 0.257], [-2.518, 4.361, 0.257], [-3.777, -2.18, 0.257], [-5.036, 0.0, 0.257], [-1.259, 6.541, 0.257], [-2.518, 0.0, 1.799], [-3.777, 2.18, 1.799], [-1.259, 2.18, 1.799], [-2.518, 4.361, 1.799], [-3.777, -2.18, 1.799], [-5.036, 0.0, 1.799], [-1.259, 6.541, 1.799], [-1.259, 0.727, 2.313], [-2.518, 2.907, 2.313], [-5.036, -1.454, 2.313], [-1.259, 5.088, 2.313], [-2.518, -1.454, 2.313], [-3.777, 0.727, 2.313], [-5.036, 2.907, 2.313], [-1.257, 0.724, 3.854], [-2.515, 2.904, 3.856], [-5.032, -1.457, 3.854], [-1.256, 5.084, 3.855], [-2.515, -1.455, 3.854], [-3.775, 0.723, 3.854], [-5.036, 2.907, 3.855], [-1.254, 3.629, 4.37], [-3.773, -0.73, 4.368], [-2.516, 1.448, 4.37], [-5.036, -2.909, 4.37], [-1.255, -0.73, 4.369], [-5.032, 1.453, 4.369], [-3.775, 3.632, 4.368], [-1.26, 3.633, 5.912], [-3.775, -0.728, 5.908], [-5.035, -2.905, 5.912], [-2.517, 1.45, 5.911], [-5.034, 1.455, 5.911], [-1.256, -0.731, 5.912], [-3.775, 3.634, 5.909], [-5.035, 0.001, 6.423], [-3.773, -2.181, 6.429], [-2.514, -0.005, 6.427], [-1.264, 2.178, 6.429], [-2.516, 4.357, 6.432], [-3.773, 2.183, 6.426], [-5.034, -4.358, 6.428], [-5.04, 0.001, 7.958], [-3.774, -2.178, 7.968], [-2.514, -0.005, 7.967], [-3.775, 2.184, 7.969], [-1.263, 2.182, 7.971], [-2.518, 4.361, 7.974], [0.002, 0.005, 7.972], [-3.775, 0.732, 8.469], [-5.043, -1.453, 8.471], [-1.259, 5.096, 8.485], [-2.512, -1.459, 8.491], [-1.261, 0.729, 8.489], [-5.032, 2.918, 8.496], [-2.524, 2.911, 8.506], [-5.043, -1.452, 9.981], [-3.773, 0.73, 9.986], [-1.261, 5.093, 10.015], [-2.511, -1.454, 10.029], [-1.257, 0.727, 10.03], [-5.033, 2.917, 10.049], [-2.521, 2.909, 10.071], [-3.807, -0.714, 10.473], [-5.034, 1.471, 10.553], [-1.265, 3.663, 10.561], [-1.262, -0.71, 10.573], [-5.059, -2.877, 10.576], [-2.53, 1.449, 10.578], [-3.791, 3.658, 10.623], [-3.853, -0.731, 11.802], [-4.893, 1.405, 11.888], [-1.162, 3.758, 11.899], [-5.098, -2.793, 11.93], [-1.242, -0.734, 11.953], [-2.536, 1.314, 11.956], [-3.831, 3.691, 12.04], [-2.248, 2.847, 13.357], [-5.922, 2.308, 13.418], [-2.878, -0.742, 13.486], [-4.419, 0.663, 16.68], [-3.806, -2.644, 16.64], [-1.92, 2.84, 16.828], [-1.297, -0.423, 16.8], [-5.614, 2.208, 19.708], [-3.111, 4.394, 19.709], [-5.021, -1.045, 19.7], [-2.481, 1.108, 19.658]]}}, {"contact_face": "(111)", "contact_strains_percent": [-4.8, -4.8], "area_angstrom2": 38.4, "formula": "C154La5O14Pb14", "electron_barrier_eV": 4.15, "hole_barrier_eV": 1.15, "interface_energy_J_per_m2": -2.47, "k_mesh": [6, 6, 1], "largest_force_eV_per_angstrom": 0.238, "relaxation_settled": true, "thickest_mixed_layer_angstrom": 0.0, "contact_atoms": 19, "contact_atoms_over_3.6_angstrom_from_the_semiconductors": 13, "structure_from_the_learned_potential": {"lattice_angstrom": [[-1.259, 6.541, 0.0], [-5.035, -4.361, 0.0], [1.389, 4.217, 39.518]], "species": ["Pb", "La", "Pb", "Pb", "La", "Pb", "Pb", "O", "O", "O", "O", "O", "O", "O", "C", "C", "C", "C", "C", "C", "C", "C", "C", "C", "C", "C", "C", "C", "C", "C", "C", "C", "C", "C", "C", "C", "C", "C", "C", "C", "C", "C", "C", "C", "C", "C", "C", "C", "C", "C", "C", "C", "C", "C", "C", "C", "C", "C", "C", "C", "C", "C", "C", "C", "C", "C", "C", "C", "C", "C", "C", "C", "C", "C", "C", "C", "C", "C", "C", "C", "C", "C", "C", "C", "C", "C", "C", "C", "C", "C", "C", "C", "C", "C", "C", "C", "C", "C", "C", "C", "C", "C", "C", "C", "C", "C", "C", "C", "C", "C", "C", "C", "C", "C", "C", "C", "C", "C", "C", "C", "C", "C", "C", "C", "C", "C", "C", "C", "C", "C", "C", "C", "C", "C", "C", "C", "C", "C", "C", "C", "C", "C", "C", "C", "C", "C", "C", "C", "C", "C", "C", "C", "C", "C", "C", "C", "C", "C", "C", "C", "C", "C", "C", "C", "C", "C", "C", "C", "O", "O", "O", "O", "O", "O", "O", "Pb", "Pb", "La", "Pb", "La", "Pb", "Pb", "Pb", "Pb", "La", "Pb", "Pb"], "cartesian_positions_angstrom": [[-1.894, -0.318, -16.722], [-5.058, 0.736, -16.928], [-4.382, -2.528, -16.632], [-2.534, 2.907, -16.524], [-1.093, 1.363, -13.451], [-2.477, -1.794, -13.359], [-4.874, 1.211, -13.331], [-2.504, 0.054, -12.024], [-0.033, -0.003, -11.953], [-3.671, 2.263, -11.95], [-3.912, -2.262, -11.935], [-2.355, 4.334, -11.896], [-5.0, -0.18, -11.867], [-1.279, 2.258, -11.751], [-2.511, -0.0, -10.595], [-3.759, 2.182, -10.56], [-2.492, 4.358, -10.543], [-3.797, -2.196, -10.556], [-6.285, 2.171, -10.548], [-5.023, -0.021, -10.521], [-1.259, 2.201, -10.42], [-2.516, -1.461, -10.054], [-3.762, 0.724, -10.034], [-5.028, 2.896, -10.025], [-1.255, 0.718, -10.006], [-1.248, 5.086, -10.001], [-2.521, 2.912, -9.964], [-5.026, -1.459, -9.951], [-2.52, -1.455, -8.484], [-3.763, 0.725, -8.485], [-5.026, 2.904, -8.479], [-1.253, 5.093, -8.471], [-1.256, 0.709, -8.471], [-2.525, 2.91, -8.455], [-5.025, -1.456, -8.449], [-5.023, 1.451, -7.964], [-5.03, -2.918, -7.95], [-3.771, -0.726, -7.949], [-3.774, 3.633, -7.954], [-2.512, 1.449, -7.954], [-1.259, -0.734, -7.956], [-1.256, 3.638, -7.946], [-5.035, -2.913, -6.412], [-5.028, 1.45, -6.422], [-3.77, -0.725, -6.412], [-2.509, 1.448, -6.418], [-3.779, 3.642, -6.417], [-1.257, -0.729, -6.416], [-1.259, 3.633, -6.413], [-6.288, 2.175, -5.906], [-3.77, 2.18, -5.912], [-1.256, 2.179, -5.902], [-2.516, 4.362, -5.897], [-2.514, -0.003, -5.898], [-3.777, -2.181, -5.903], [-5.033, -0.002, -5.902], [-3.77, 2.179, -4.368], [0.005, -0.001, -4.363], [-2.52, 4.363, -4.356], [-1.256, 2.179, -4.363], [-2.515, -0.004, -4.358], [-3.771, -2.182, -4.364], [-5.032, 0.001, -4.361], [-5.03, -1.454, -3.853], [-1.255, 5.088, -3.849], [-3.774, 0.727, -3.849], [-5.027, 2.904, -3.851], [-1.254, 0.725, -3.85], [-2.515, 2.906, -3.849], [-2.518, -1.455, -3.841], [-5.036, -1.454, -2.313], [-1.259, 5.088, -2.313], [-3.777, 0.727, -2.313], [-5.036, 2.907, -2.313], [-1.259, 0.727, -2.313], [-2.518, 2.907, -2.313], [-2.518, -1.454, -2.313], [-3.777, -0.727, -1.799], [-5.036, 1.454, -1.799], [-2.518, 1.454, -1.799], [-3.777, 3.634, -1.799], [-5.036, -2.907, -1.799], [-1.259, 3.634, -1.799], [-1.259, -0.727, -1.799], [-3.777, -0.727, -0.257], [-5.036, 1.454, -0.257], [-2.518, 1.454, -0.257], [-3.777, 3.634, -0.257], [-5.036, -2.907, -0.257], [-1.259, 3.634, -0.257], [-1.259, -0.727, -0.257], [-2.518, 0.0, 0.257], [-3.777, 2.18, 0.257], [-1.259, 2.18, 0.257], [-2.518, 4.361, 0.257], [-3.777, -2.18, 0.257], [-5.036, 0.0, 0.257], [-1.259, 6.541, 0.257], [-2.518, 0.0, 1.799], [-3.777, 2.18, 1.799], [-1.259, 2.18, 1.799], [-2.518, 4.361, 1.799], [-3.777, -2.18, 1.799], [-5.036, 0.0, 1.799], [-1.259, 6.541, 1.799], [-1.259, 0.727, 2.313], [-2.518, 2.907, 2.313], [-5.036, -1.454, 2.313], [-1.259, 5.088, 2.313], [-2.518, -1.454, 2.313], [-3.777, 0.727, 2.313], [-5.036, 2.907, 2.313], [-1.255, 0.727, 3.85], [-2.517, 2.908, 3.85], [-5.031, -1.453, 3.849], [-1.259, 5.082, 3.849], [-2.514, -1.455, 3.848], [-3.777, 0.725, 3.849], [-5.034, 2.906, 3.85], [-5.032, -2.906, 4.368], [-1.256, -0.728, 4.362], [-3.771, -0.73, 4.366], [-2.516, 1.452, 4.361], [-5.037, 1.451, 4.365], [-1.256, 3.63, 4.364], [-3.776, 3.634, 4.363], [-2.518, 1.453, 5.904], [-3.776, -0.728, 5.906], [-5.036, -2.904, 5.91], [-1.259, -0.728, 5.902], [-5.039, 1.451, 5.907], [-1.258, 3.634, 5.901], [-3.775, 3.631, 5.903], [-5.035, -0.003, 6.418], [-1.261, 2.184, 6.421], [-2.517, -0.002, 6.42], [-6.296, 2.183, 6.421], [-3.778, 2.177, 6.42], [-2.517, 4.358, 6.415], [-3.772, -2.181, 6.421], [-5.037, -0.002, 7.951], [-1.262, 2.181, 7.959], [-6.295, 2.18, 7.956], [-2.52, -0.003, 7.955], [-2.518, 4.356, 7.953], [-3.778, -2.18, 7.962], [-3.782, 2.177, 7.96], [-1.263, 0.727, 8.469], [-1.258, 5.083, 8.463], [-5.038, -1.448, 8.478], [-2.514, -1.458, 8.479], [-3.778, 0.721, 8.473], [-5.039, 2.906, 8.481], [-2.524, 2.903, 8.481], [-1.257, 0.73, 9.988], [-1.252, 5.086, 9.987], [-5.036, -1.446, 10.015], [-3.776, 0.719, 10.008], [-2.509, -1.457, 10.018], [-5.037, 2.901, 10.022], [-2.524, 2.906, 10.022], [-1.232, -0.712, 10.505], [-5.043, -2.897, 10.528], [-5.032, 1.438, 10.538], [-1.274, 3.639, 10.551], [-3.764, -0.738, 10.547], [-3.786, 3.621, 10.555], [-2.521, 1.446, 10.57], [-1.144, -0.66, 11.87], [-5.139, -2.767, 11.878], [-2.568, 1.369, 11.915], [-4.994, 1.389, 11.92], [-1.388, 3.636, 11.927], [-3.662, -0.8, 11.936], [-3.811, 3.58, 11.941], [-5.565, 2.762, 13.486], [-5.04, -0.291, 13.484], [-1.994, -1.561, 13.534], [-2.237, 1.806, 14.006], [-4.898, 1.33, 16.378], [-1.737, 0.217, 16.959], [-2.363, 3.52, 16.992], [-4.2, -1.938, 16.96], [-4.291, 3.085, 19.753], [-1.148, 2.006, 19.934], [-1.686, 5.309, 19.808], [-3.679, -0.132, 19.743]]}, "structure_relaxed_in_r2scan": {"lattice_angstrom": [[-1.259, 6.541, 0.0], [-5.035, -4.361, 0.0], [1.317, 3.845, 39.599]], "species": ["Pb", "La", "Pb", "Pb", "La", "Pb", "Pb", "O", "O", "O", "O", "O", "O", "O", "C", "C", "C", "C", "C", "C", "C", "C", "C", "C", "C", "C", "C", "C", "C", "C", "C", "C", "C", "C", "C", "C", "C", "C", "C", "C", "C", "C", "C", "C", "C", "C", "C", "C", "C", "C", "C", "C", "C", "C", "C", "C", "C", "C", "C", "C", "C", "C", "C", "C", "C", "C", "C", "C", "C", "C", "C", "C", "C", "C", "C", "C", "C", "C", "C", "C", "C", "C", "C", "C", "C", "C", "C", "C", "C", "C", "C", "C", "C", "C", "C", "C", "C", "C", "C", "C", "C", "C", "C", "C", "C", "C", "C", "C", "C", "C", "C", "C", "C", "C", "C", "C", "C", "C", "C", "C", "C", "C", "C", "C", "C", "C", "C", "C", "C", "C", "C", "C", "C", "C", "C", "C", "C", "C", "C", "C", "C", "C", "C", "C", "C", "C", "C", "C", "C", "C", "C", "C", "C", "C", "C", "C", "C", "C", "C", "C", "C", "C", "C", "C", "C", "C", "C", "C", "O", "O", "O", "O", "O", "O", "O", "Pb", "Pb", "La", "Pb", "La", "Pb", "Pb", "Pb", "Pb", "La", "Pb", "Pb"], "cartesian_positions_angstrom": [[-1.785, -0.178, -16.741], [-4.91, 0.978, -16.831], [-4.31, -2.296, -16.701], [-2.361, 3.127, -16.664], [-1.018, 1.319, -13.488], [-2.474, -1.802, -13.386], [-4.811, 1.204, -13.349], [-2.518, 0.048, -12.029], [-0.028, -0.016, -11.964], [-3.695, 2.286, -11.943], [-3.92, -2.25, -11.939], [-2.364, 4.351, -11.895], [-5.033, -0.176, -11.884], [-1.307, 2.248, -11.798], [-2.508, -0.007, -10.618], [-3.758, 2.178, -10.573], [-2.488, 4.344, -10.558], [-3.784, -2.206, -10.576], [-6.282, 2.16, -10.567], [-5.021, -0.032, -10.543], [-1.258, 2.182, -10.468], [-2.523, -1.453, -10.066], [-3.772, 0.728, -10.046], [-5.038, 2.901, -10.03], [-1.261, 0.718, -10.024], [-1.255, 5.089, -10.007], [-2.525, 2.912, -9.98], [-5.034, -1.457, -9.974], [-2.521, -1.456, -8.503], [-3.77, 0.725, -8.494], [-5.036, 2.9, -8.488], [-1.253, 5.086, -8.477], [-1.262, 0.712, -8.482], [-2.525, 2.908, -8.465], [-5.028, -1.46, -8.464], [-5.03, 1.452, -7.966], [-5.036, -2.915, -7.962], [-3.772, -0.726, -7.966], [-3.783, 3.634, -7.966], [-2.518, 1.451, -7.961], [-1.262, -0.733, -7.968], [-1.258, 3.633, -7.954], [-5.035, -2.914, -6.423], [-5.033, 1.45, -6.425], [-3.773, -0.728, -6.424], [-2.519, 1.45, -6.421], [-3.782, 3.634, -6.425], [-1.257, -0.731, -6.424], [-1.26, 3.633, -6.419], [-6.291, 2.177, -5.909], [-3.778, 2.179, -5.91], [-1.257, 2.176, -5.91], [-2.52, 4.358, -5.909], [-2.516, -0.004, -5.908], [-3.777, -2.182, -5.907], [-5.033, -0.003, -5.909], [-3.777, 2.18, -4.368], [-0.0, -0.004, -4.367], [-2.518, 4.36, -4.368], [-1.261, 2.179, -4.369], [-2.517, -0.003, -4.367], [-3.777, -2.182, -4.366], [-5.033, -0.002, -4.367], [-5.036, -1.456, -3.855], [-1.257, 5.084, -3.854], [-3.775, 0.726, -3.854], [-5.035, 2.904, -3.855], [-1.258, 0.725, -3.854], [-2.518, 2.906, -3.854], [-2.517, -1.456, -3.853], [-5.036, -1.454, -2.313], [-1.259, 5.088, -2.313], [-3.777, 0.727, -2.313], [-5.036, 2.907, -2.313], [-1.259, 0.727, -2.313], [-2.518, 2.907, -2.313], [-2.518, -1.454, -2.313], [-3.777, -0.727, -1.799], [-5.036, 1.454, -1.799], [-2.518, 1.454, -1.799], [-3.777, 3.634, -1.799], [-5.036, -2.907, -1.799], [-1.259, 3.634, -1.799], [-1.259, -0.727, -1.799], [-3.777, -0.727, -0.257], [-5.036, 1.454, -0.257], [-2.518, 1.454, -0.257], [-3.777, 3.634, -0.257], [-5.036, -2.907, -0.257], [-1.259, 3.634, -0.257], [-1.259, -0.727, -0.257], [-2.518, 0.0, 0.257], [-3.777, 2.18, 0.257], [-1.259, 2.18, 0.257], [-2.518, 4.361, 0.257], [-3.777, -2.18, 0.257], [-5.036, 0.0, 0.257], [-1.259, 6.541, 0.257], [-2.518, 0.0, 1.799], [-3.777, 2.18, 1.799], [-1.259, 2.18, 1.799], [-2.518, 4.361, 1.799], [-3.777, -2.18, 1.799], [-5.036, 0.0, 1.799], [-1.259, 6.541, 1.799], [-1.259, 0.727, 2.313], [-2.518, 2.907, 2.313], [-5.036, -1.454, 2.313], [-1.259, 5.088, 2.313], [-2.518, -1.454, 2.313], [-3.777, 0.727, 2.313], [-5.036, 2.907, 2.313], [-1.263, 0.731, 3.854], [-2.518, 2.908, 3.856], [-5.038, -1.452, 3.855], [-1.259, 5.089, 3.856], [-2.518, -1.453, 3.855], [-3.774, 0.727, 3.854], [-5.036, 2.91, 3.853], [-5.036, -2.907, 4.367], [-1.259, -0.724, 4.365], [-3.777, -0.728, 4.365], [-2.519, 1.456, 4.373], [-5.032, 1.456, 4.364], [-1.26, 3.635, 4.368], [-3.777, 3.634, 4.369], [-2.515, 1.456, 5.914], [-3.776, -0.725, 5.906], [-5.04, -2.904, 5.91], [-1.26, -0.728, 5.906], [-5.032, 1.45, 5.907], [-1.262, 3.635, 5.908], [-3.774, 3.639, 5.912], [-5.036, -0.004, 6.421], [-1.258, 2.187, 6.427], [-2.517, -0.001, 6.421], [-6.292, 2.179, 6.419], [-3.774, 2.183, 6.423], [-2.516, 4.363, 6.427], [-3.778, -2.178, 6.423], [-5.036, 0.002, 7.959], [-1.257, 2.183, 7.965], [-6.29, 2.182, 7.959], [-2.518, 0.002, 7.96], [-2.517, 4.357, 7.966], [-3.776, -2.178, 7.968], [-3.777, 2.181, 7.964], [-1.257, 0.731, 8.473], [-1.256, 5.086, 8.478], [-5.036, -1.444, 8.488], [-2.514, -1.452, 8.488], [-3.776, 0.726, 8.483], [-5.035, 2.907, 8.486], [-2.514, 2.904, 8.485], [-1.251, 0.726, 9.993], [-1.254, 5.089, 10.004], [-5.034, -1.441, 10.028], [-3.779, 0.72, 10.012], [-2.51, -1.457, 10.028], [-5.039, 2.906, 10.019], [-2.522, 2.907, 10.015], [-1.238, -0.707, 10.538], [-5.042, -2.894, 10.563], [-5.027, 1.452, 10.569], [-1.267, 3.641, 10.593], [-3.76, -0.727, 10.593], [-3.786, 3.618, 10.561], [-2.508, 1.454, 10.579], [-1.171, -0.657, 11.883], [-5.108, -2.797, 11.892], [-2.524, 1.409, 11.89], [-4.967, 1.366, 11.905], [-1.377, 3.639, 11.938], [-3.687, -0.732, 11.95], [-3.807, 3.58, 11.915], [-5.669, 2.596, 13.572], [-5.158, -0.542, 13.75], [-2.111, -1.591, 13.52], [-2.39, 1.734, 14.197], [-4.836, 1.194, 16.624], [-1.675, 0.143, 17.012], [-2.334, 3.439, 16.97], [-4.205, -2.086, 16.887], [-4.263, 2.918, 19.902], [-1.113, 1.861, 19.971], [-1.656, 5.142, 19.884], [-3.656, -0.321, 19.766]]}}], "notes_on_the_results": {"notes": ["the search could add or remove atoms at the chemical potentials given, as if from a reservoir, and the interface energy includes what that gained; had the two crystals been their only source, with pure elements left over, the same cells would give −2.51 J/m², or less if those elements reacted in turn"]}, "run_times": ["structure search with the learned potential PET-MAD, 2 runs (186 to 187 atoms): 888 to 1,011 s each on 16 vCPUs (Intel Xeon).", "r²SCAN relaxation in our DFT code, 2 runs (186 to 187 atoms): 326 to 404 s each on 16 vCPUs (Intel Xeon).", "r²SCAN single point in our DFT code, 2 runs (186 to 187 atoms): 973 to 1,207 s each on 16 vCPUs (AMD EPYC, Intel Xeon)."]}